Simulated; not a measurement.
{"property": "core-level binding energies and their shifts (XPS)", "surface": "bare β-Si₃N₄(0001)", "species": "BCl3 (boron trichloride), after a reaction on the surface. It is split into BCl2 (bonded to the surface's N and Si) and Cl (bonded to the surface's Si). Within the adsorbate 1 B–Cl bond opened.", "structure_from": "r²SCAN+rVV10 in our DFT code relaxed it, after a search with a learned potential. That search was for the whole adsorbate and met this product on the way, so other products may lie lower, and the barrier to it wasn't calculated. In that functional it lies at -4.39 eV from the clean slab and the free adsorbate.", "series": ["Core levels of the products of the adsorption of chlorinating gases on bare β-Si₃N₄(0001), changing the gas", "Core levels of the products of the adsorption of BCl3 on β-Si₃N₄(0001), changing how the surface is ended"], "slab": "The slab was cut from the bulk crystal, with five atomic planes. Its lowest layers are held at the bulk's places, and their cut bonds are capped with H. Its top was annealed with the learned potential PET-MAD-S 1.6, and r²SCAN+rVV10 then chose among several forms. Here its cell has 45 Si, 60 N, 18 H, B and 3 Cl in all, on 1.50 nm², which makes 0.67 of the added species per nm². This is the cleaved face, whose threefold Si and twofold N atoms have states in the gap. The crystal's own narrow channels run straight through the slab, to its held back. The clean face is metastable, as a rearranged form of a slab of 123 atoms lies about 1.5 eV lower in r²SCAN+rVV10.", "definition": "A binding energy is the energy that takes one electron out of that atom's core shell, with the other electrons relaxed and the nuclei held, as in the main line of an X-ray photoelectron spectrum (XPS). It counts from the clean face's vacuum level, with the substrate's own lines held where they are on the clean face, as spectra are aligned in practice. A measured spectrum counts from the sample's Fermi level, and so lies several eV lower, so it's the distances between the lines here, the substrate's included, that compare with one. A shift is this line less the other, so that a positive one is a higher binding energy. Its initial-state part is the change in the depth of the shell's Kohn–Sham level without a hole, and its final-state part is the rest, which is negative where the hole is better screened. Satellites, multiplets and vibrations are left out.", "method": "Plane-wave PAW DFT in VASP 6.6.1, in r²SCAN, HSE06 and PBEsol, all on that one structure, with a cutoff of 450 eV, real-space projectors, Gaussian smearing of 0.05 eV, the Γ point, and the Coulomb kernel cut off across the vacuum. The PAW files are Si_GW, N_GW, H, B and Cl_GW. Each energy is the difference of two self-consistent total energies, with and without the hole (ΔSCF). The hole is spherical and has no spin, and the rest of the core is frozen. The runs have no spin. The electron leaves the slab. Our own classical correction turns the thin slab, with a hole in every cell, into a thick solid with one hole. It treats the hole as a charge in a layered dielectric (after Komsa and Pasquarello, Phys. Rev. Lett. 110, 095505, 2013), whose permittivity is the slab's own answer to a field in r²SCAN. With a hole the bands' fillings are held, with few or no empty bands, so VASP's warnings of too few bands and of their order are expected. The energy is minimised until a step gains under 3 meV, or for at most 16 steps (twice, if those still gain over 30), in PBEsol from the ground state's orbitals, and then in each other functional from the last one's. That aims at the state which grows out of the ground state, though where the hole pulls an empty level down, electrons can drift into it. Charges are Bader's, from critic2, and count the hole's own. They're only a rough guide to a shift, since a hole makes its atom's basin swell, and the border between two atoms of one element moves easily. So a species' gain of Bader electrons overstates what the hole draws from the slab, most of all where its atom is bonded to the surface. A bond here is a distance within about 0.4 Å of the sum of two covalent radii.", "scale": "The calculation gives only differences, so each functional is made to match one measured line of each element, which no shift depends on: B 1s at 199.98 eV in BCl3 gas (as given by Beach, 1985); Cl 2p3/2 at 207.39 eV in HCl gas (as given by Beach, 1985); Si 2p3/2 at 107.1 eV in SiH4 gas (our estimate from the 107.3 eV that Ozaki et al., 2016 give for Si 2p, which we take for the doublet's centre); N 1s at 405.52 eV in NH3 gas (as given by Jana and Herbert, 2023).", "known_errors": "Our lab check was on OH, water and small molecules on oxides, half of them on TiO₂. r²SCAN missed 14 measured shifts between two lines of one element in one sample by 0.30 eV on average, or 11% of their mean size (HSE06 by 0.31 eV and PBEsol by 0.29 eV), and by 1.1 at most, and had the right sign in 14 of the 14 of 0.2 eV or more. It missed 4 distances between lines of unlike elements by 0.34 eV on average, or 0.16% (HSE06 by 0.26 eV and PBEsol by 0.53 eV), and by 0.5 at most. That met our own marks. It had no case like this one, with such a species on this sort of substrate, so these values' errors may be larger. On the molecules by which we chose the PAW files, r²SCAN's shifts differed on average from those of all-electron PySCF, whose whole core relaxes, by 0.10 eV for B (3%; 5 molecules; 0.12 eV in the final-state part alone), 0.09 eV for Cl (3%; 7 molecules; 0.03 eV in the final-state part alone), 0.18 eV for Si (7%; 6 molecules; 0.11 eV in the final-state part alone) and 0.04 eV for N (1%; 8 molecules; 0.02 eV in the final-state part alone). In tests on a few insulators and semiconductors, a line moved by 0.03 eV on average and 0.16 at most with the holes twice as far apart, at the same coverage (21 holes, in PBEsol); by 0.03 eV on average and 0.10 at most with a thicker slab (9 holes, in PBEsol); by 0.01 eV on average and 0.08 at most with a finer k-mesh (15 holes, in PBEsol); by 0.03 eV on average and 0.13 at most with a cutoff of 600 eV and exact projectors (9 holes, in r²SCAN). Between our thin slabs of one compound, the distance of the substrate's own lines from each other varies by up to about 0.4 eV (0.7 in SrTiO₃). No shift of a surface species from a free molecule was checked against measurements, and such a one also has the error of the face's vacuum level. The lines are for this coverage, and include the field of the species in the other cells. In three PBEsol tests outside metals, a quarter of the coverage moved a line by 0.14 to 0.37 eV, or 14 to 27% of the species' change to the vacuum level. A line also depends on its structure: bonds 0.02 Å shorter moved one molecule's Hf 4f by 0.22 eV.", "substrate": {"about": "Its own lines are of a hole on one atom near the clean slab's middle, which is only 3 Å under its outermost atoms, moved by their initial-state shifts to the mean of that element's atoms there.", "binding_energy_eV": {"Si 2p3/2": {"r²SCAN": 106.81, "HSE06": 106.81, "PBEsol": 106.73}, "N 1s": {"r²SCAN": 402.64, "HSE06": 402.66, "PBEsol": 402.81}}, "standard_deviation_of_those_atoms'_levels_in_r²SCAN_eV": {"Si": 0.15, "N": 0.25}, "electronic_permittivity_in_the_slab's_middle_in_r²SCAN": 4.3, "change_of_the_vacuum_level_from_the_clean_face's_in_r²SCAN_eV": -0.27}, "lines": [{"line": "B 1s", "atom": "B1", "which_is": "B in BCl2, bonded to 2 Cl, and to N of the surface", "atoms_like_it_with_itself": 1, "bond_lengths_ang": {"Cl": [1.74, 1.85], "surface N": [1.39]}, "height_over_the_clean_face's_outermost_heavy_atom_ang": 1.0, "doubt": "Its energy was slow to settle, probably as electrons drifted into a level that the hole pulls down. So every functional's value may include some or all of that transfer, and a measured line may be split, or lie higher. ", "binding_energy_eV": {"r²SCAN": 198.7, "HSE06": 198.82, "PBEsol": 198.69}, "shifts": [{"from": "free BCl3's B bonded to 3 Cl", "eV": {"r²SCAN": -1.28, "HSE06": -1.16, "PBEsol": -1.28}, "initial-state_part_in_r²SCAN_eV": 0.36, "final-state_part_in_r²SCAN_eV": -1.64}], "in_r²SCAN": {"bader_charge_without_and_with_the_hole_e": [2.13, 0.94], "species'_gain_of_bader_electrons_with_the_hole": 0.94, "correction_for_the_hole's_images_already_included_eV": 1.95}}, {"line": "Cl 2p3/2", "atom": "Cl2", "which_is": "Cl in BCl2, bonded to B, and to Si of the surface", "atoms_like_it_with_itself": 1, "bond_lengths_ang": {"B": [1.85], "surface Si": [2.32]}, "height_over_the_clean_face's_outermost_heavy_atom_ang": 1.5, "binding_energy_eV": {"r²SCAN": 206.9, "HSE06": 206.91, "PBEsol": 206.83}, "shifts": [{"from": "free BCl3's Cl bonded to B", "eV": {"r²SCAN": 0.03, "HSE06": 0.02, "PBEsol": -0.04}, "initial-state_part_in_r²SCAN_eV": 1.8, "final-state_part_in_r²SCAN_eV": -1.77}], "in_r²SCAN": {"bader_charge_without_and_with_the_hole_e": [-0.71, -0.03], "species'_gain_of_bader_electrons_with_the_hole": 0.26, "correction_for_the_hole's_images_already_included_eV": 2.03}}, {"line": "Cl 2p3/2", "atom": "Cl3", "which_is": "Cl, bonded to Si of the surface", "atoms_like_it_with_itself": 1, "bond_lengths_ang": {"surface Si": [2.03]}, "height_over_the_clean_face's_outermost_heavy_atom_ang": 1.6, "binding_energy_eV": {"r²SCAN": 205.19, "HSE06": 205.16, "PBEsol": 205.2}, "shifts": [{"from": "free BCl3's Cl bonded to B", "eV": {"r²SCAN": -1.69, "HSE06": -1.74, "PBEsol": -1.67}, "initial-state_part_in_r²SCAN_eV": -0.26, "final-state_part_in_r²SCAN_eV": -1.43}], "in_r²SCAN": {"bader_charge_without_and_with_the_hole_e": [-0.74, 0.02], "species'_gain_of_bader_electrons_with_the_hole": 0.21, "correction_for_the_hole's_images_already_included_eV": 2.05}}, {"line": "Cl 2p3/2", "atom": "Cl4", "which_is": "Cl in BCl2, bonded to B", "atoms_like_it_with_itself": 1, "bond_lengths_ang": {"B": [1.74]}, "height_over_the_clean_face's_outermost_heavy_atom_ang": 2.1, "binding_energy_eV": {"r²SCAN": 206.31, "HSE06": 206.32, "PBEsol": 206.26}, "shifts": [{"from": "free BCl3's Cl bonded to B", "eV": {"r²SCAN": -0.56, "HSE06": -0.57, "PBEsol": -0.61}, "initial-state_part_in_r²SCAN_eV": 0.83, "final-state_part_in_r²SCAN_eV": -1.39}], "in_r²SCAN": {"bader_charge_without_and_with_the_hole_e": [-0.68, 0.04], "species'_gain_of_bader_electrons_with_the_hole": 0.23, "correction_for_the_hole's_images_already_included_eV": 2.13}}, {"line": "Si 2p3/2", "atom": "Si5", "which_is": "surface Si bonded to 3 N, and to Cl of the species", "atoms_like_it_with_itself": 1, "bond_lengths_ang": {"N": [1.61, 1.73, 1.77], "species Cl": [2.32]}, "height_over_the_clean_face's_outermost_heavy_atom_ang": -0.3, "binding_energy_eV": {"r²SCAN": 107.3, "HSE06": 107.4, "PBEsol": 107.2}, "shifts": [{"from": "the substrate's own line", "eV": {"r²SCAN": 0.5, "HSE06": 0.59, "PBEsol": 0.47}, "initial-state_part_in_r²SCAN_eV": 0.54, "final-state_part_in_r²SCAN_eV": -0.04}], "in_r²SCAN": {"bader_charge_without_and_with_the_hole_e": [2.97, 2.76], "correction_for_the_hole's_images_already_included_eV": 1.86}}, {"line": "Si 2p3/2", "atom": "Si6", "which_is": "surface Si bonded to 3 N, and to Cl of the species", "atoms_like_it_with_itself": 1, "bond_lengths_ang": {"N": [1.72, 1.75, 1.76], "species Cl": [2.03]}, "height_over_the_clean_face's_outermost_heavy_atom_ang": -0.2, "binding_energy_eV": {"r²SCAN": 108.02, "HSE06": 108.06, "PBEsol": 107.87}, "shifts": [{"from": "the substrate's own line", "eV": {"r²SCAN": 1.22, "HSE06": 1.25, "PBEsol": 1.15}, "initial-state_part_in_r²SCAN_eV": 1.19, "final-state_part_in_r²SCAN_eV": 0.03}], "in_r²SCAN": {"bader_charge_without_and_with_the_hole_e": [3.04, 2.86], "correction_for_the_hole's_images_already_included_eV": 1.91}}, {"line": "N 1s", "atom": "N7", "which_is": "surface N bonded to 2 Si, and to B of the species", "atoms_like_it_with_itself": 1, "bond_lengths_ang": {"Si": [1.75, 1.76], "species B": [1.39]}, "height_over_the_clean_face's_outermost_heavy_atom_ang": -0.3, "binding_energy_eV": {"r²SCAN": 403.84, "HSE06": 403.86, "PBEsol": 403.94}, "shifts": [{"from": "the substrate's own line", "eV": {"r²SCAN": 1.2, "HSE06": 1.2, "PBEsol": 1.12}, "initial-state_part_in_r²SCAN_eV": 0.92, "final-state_part_in_r²SCAN_eV": 0.28}], "in_r²SCAN": {"bader_charge_without_and_with_the_hole_e": [-2.29, -1.73], "correction_for_the_hole's_images_already_included_eV": 1.93}}], "agreement_of_the_functionals": {"shifts_whose_sign_they_agree_on": 6, "shifts_whose_sign_they_disagree_on": 0, "other_shifts_within_0.1_eV_of_zero_in_one_or_more": 1, "their_mean_span": "0.09 eV, or 9% of the shifts' mean size"}, "clean_face's_top_atoms'_binding_energies_in_r²SCAN_eV": ["N bonded to 3 Si, 0.0 Å deep: 404.16", "Si bonded to 3 N, 0.5 Å deep: 107.24", "N bonded to 2 Si, 0.2 Å deep: 401.74", "Si bonded to 4 N, 1.6 Å deep: 106.64", "N bonded to 3 Si, 1.7 Å deep: 402.12", "N bonded to 3 Si, 1.7 Å deep: 402.98"], "structure": {"about": "In Å, with z along the outward normal. The atoms with lines are numbered, and the rest of the species and the slab's nearest atoms follow.", "cell_ang": [[13.158, 0.0, 0.0], [-6.579, 11.395, 0.0], [0.0, 0.0, 20.0]], "atoms": ["B1 0.00 0.00 0.00", "Cl2 1.70 -0.52 0.53", "Cl3 -0.27 3.04 0.60", "Cl4 -1.21 -0.38 1.19", "Si5 3.09 -0.29 -1.30", "Si6 -0.87 2.24 -1.17", "N7 -0.16 0.64 -1.23", "N 3.95 1.06 -1.19", "N -0.38 3.02 -2.62", "N 2.03 -0.43 -2.66", "Si 0.32 -0.22 -2.68", "N -2.61 2.02 -1.01", "N 4.00 -1.77 -0.98", "N -0.38 -1.78 -2.60", "Si 4.48 1.82 -2.58", "Si 2.98 -0.36 -4.13", "Si -3.42 3.48 -1.44", "N -0.13 0.65 -4.11", "Si 3.15 -3.21 -1.44", "Si -0.84 2.23 -4.11", "Si 5.66 -1.80 -1.45", "N 1.63 4.52 -1.23", "Si 0.66 4.45 -2.59", "Si -3.45 0.59 -1.45", "N -2.73 -0.33 -2.68", "N -2.60 4.83 -1.21", "N 1.57 -3.23 -1.19", "N 3.97 1.05 -4.11", "N 4.00 -1.78 -4.11", "N 6.12 -0.75 -2.69", "N -2.57 2.03 -4.10"]}, "run_times": ["the ground state of a slab in VASP, in PBEsol and then r²SCAN and then HSE06, with its answer to a field (127 atoms): 828 s on 16 vCPUs (Intel Xeon).", "a core hole of a slab in VASP, in PBEsol and then r²SCAN and then HSE06, 7 runs (127 atoms): 634 to 1,190 s each on 16 vCPUs (AMD EPYC, Intel Xeon)."]}